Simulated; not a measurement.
{"formula": "C7H8BrCuNO", "space_group": "P-1", "property": "band gap and magnetic moments under pressure", "method": {"name": "r²SCAN+rVV10, from cells of slightly less and more volume with the shape and atoms relaxed, at 0 K", "program": "dft", "known_error": "In our tests of r²SCAN on nine mostly stiff crystals without moments, the gap's dE/d ln V was on average 1.0 eV from the measured one and its dE/dP 7 meV per GPa, though a soft crystal's error per GPa can be many times that, and those tests say nothing of a magnet's slopes."}, "notes": ["Its molecules, chains or layers are only weakly bound to one another, so the modulus, and any slope per GPa, is rough.", "The remaining notes are on the crystal's structure and ground state.", "r²SCAN binds monovalent Cu in oxides too weakly against divalent Cu and the metal, by about 0.1 eV for each Cu atom in our test against measurement. So it makes Cu₂O unstable against CuO and Cu, though the real one is stable. r²SCAN binds monovalent Cu in halides too weakly against divalent Cu and the metal, by 0.3 to 0.5 eV for each Cu atom in our tests against measurement. So it makes the real CuCl, CuBr and CuI unstable, and halides with less Cu too stable.", "Without a U, the gap in r²SCAN+rVV10 of a compound with moments on an open d shell can be several times too narrow.", "r²SCAN+rVV10 can choose the wrong magnetic order, or give one to a crystal that really has none."], "caution": "Some of these results are doubtful; see the notes after them.", "values": {"gap_slope_with_pressure_meV_per_GPa": -35.6, "gap_slope_with_log_volume_eV": 0.47, "least_direct_gap_slope_with_log_volume_eV": 0.46, "log_moment_slope_with_log_volume": null, "hydrostatic_bulk_modulus_GPa": 13.3}, "structure": {"cell": {"a": 4.079, "b": 8.348, "c": 11.468, "alpha": 90.95, "beta": 90.45, "gamma": 97.96}, "sites": [["N", "2i", 0.0064, 0.1171, 0.2429], ["H", "2i", -0.0021, 0.5075, 0.1817], ["H", "2i", 0.1403, 0.6641, 0.4507], ["H", "2i", 0.1902, 0.9432, 0.1435], ["H", "2i", 0.2297, 0.3868, 0.469], ["H", "2i", 0.2619, 0.4177, -0.0012], ["H", "2i", 0.2745, 0.5611, 0.642], ["H", "2i", 0.3632, 0.1322, 0.9796], ["H", "2i", 0.4435, 0.7673, 0.6248], ["Cu", "2i", 0.0874, 0.0312, 0.628], ["C", "2i", 0.0013, 0.6977, 0.5266], ["C", "2i", 0.0449, 0.3838, 0.1687], ["C", "2i", 0.0491, 0.728, 0.7448], ["C", "2i", 0.153, 0.0692, 0.1465], ["C", "2i", 0.1927, 0.334, 0.0685], ["C", "2i", 0.2136, 0.6841, 0.6357], ["C", "2i", 0.2496, 0.1742, 0.0573], ["O", "2i", 0.0678, 0.1425, 0.4844], ["Br", "2i", 0.4034, 0.2465, 0.7339]], "relaxed_in": "r²SCAN+rVV10", "starting_structure": "a measured one from the Crystallography Open Database"}, "ground_state": {"method": "r²SCAN+rVV10", "program": "dft", "energy_above_hull_meV_per_atom": 221, "band_gap_eV": 1.61, "magnetic_order": "antiferromagnetic"}, "notes_on_the_results": {"notes": ["With 2% less and more volume (steps of 0.02 in ln V), and the shape and atoms relaxed, in the same magnetic order, the pressure changes by +0.29 and −0.25 GPa, which is a bulk modulus of 13.3 GPa. Each 1% of volume changes a by 0.61%, b by 0.23% and c by 0.16%, and the angles too.", "The r²SCAN+rVV10 gap changes by −10 meV when squeezed and by +9 meV when stretched, so dE/d ln V is 0.47 eV and dE/dP is −35.6 meV per GPa.", "The gap stays direct, so the least direct gap has nearly the same slope.", "The moments are too weak for a slope, at 0.049 μB per atom. From the squeezed cell to the stretched one, the integral of the spin density's size is 0.049, 0.049 and 0.049 μB per atom.", "A slope of under 1 eV in the volume is within the method's error, so even its sign is unsure."]}, "run_times": {"this_property": ["r²SCAN+rVV10 relaxation in a fixed cell, 11 runs (76 atoms, 72 k-points, spin-polarised): from 80 s (2 steps) to 3.7 min (8 steps) on 16 vCPUs (Intel Xeon), summing to 28 min.", "r²SCAN+rVV10 single point with band energies, 3 runs (76 atoms, 72 k-points, bands at 37 k-points, spin-polarised): 67 to 73 s each on 16 vCPUs (Intel Xeon), summing to 3.5 min.", "Together these used 8.4 vCPU-hours."]}}